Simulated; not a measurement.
{"formula": "Fr2PdS2", "space_group": "Immm", "property": "refractive index and optical absorption", "method": {"name": "r²SCAN+rVV10 by independent particles, moved to HSE06's gap, without excitons, local fields, phonons or spin–orbit coupling", "program": "dft", "known_error": "In our tests on 54 crystals with direct gaps over 1.2 eV, it missed the refractive index measured below the gap by 3% on average, while Abbe numbers were about a quarter too high, and absorption near the edge was often only half the measured."}, "notes": ["The onsets share the error of HSE06's gap. In our tests on nine compounds of Pd, Pt or Ir without moments, none an oxide, fluoride or chloride, HSE06 missed the measured gap by 0.3 eV on average, either way.", "Coordinates of k are in the reciprocal axes of the conventional cell.", "The remaining notes are on the crystal's structure and ground state.", "Nearly all the compounds of Fr from which the hull is built are copies of like elements' compounds, so a missing competing phase is likelier than usual.", "The gap in r²SCAN+rVV10 is typically 20 to 30% too narrow, by our tests."], "structure": {"cell": {"a": 3.743, "b": 7.519, "c": 10.61}, "sites": [["Fr", "4i", 0, 0, 0.3093], ["Pd", "2b", 0, 0.5, 0.5], ["S", "4g", 0, 0.2009, 0]], "relaxed_in": "r²SCAN+rVV10", "starting_structure": "a guess, made by putting other elements into another crystal's structure, with its cell estimated from like compounds, by learned potentials and a fit to DFT's volumes"}, "values": {"refractive_index_at_long_wavelengths": 2.36, "electronic_permittivity": 5.57, "refractive_index_at_589_nm": 2.55, "refractive_index_at_589_nm_by_polarisation": {"along a": 2.96, "along b": 2.46, "along c": 2.19}, "birefringence_at_long_wavelengths": 0.541, "birefringence_at_589_nm": 0.774, "abbe_number": null, "onset_of_direct_absorption_at_1_per_μm_eV": 2.79, "onset_above_band_gap_eV": 0.7, "onset_of_direct_absorption_at_10_per_μm_eV": 3.28, "direct_absorption_at_589_nm_per_μm": 0, "efficiency_of_an_ideal_solar_cell_0.5_μm_thick_by_direct_absorption_percent": 5.5}, "ground_state": {"method": "r²SCAN+rVV10", "program": "dft", "energy_above_hull_meV_per_atom": 0, "magnetic_order": "none"}, "notes_on_the_results": {"notes": ["Every transition is moved up by 0.96 eV, which makes the least direct gap 2.62 eV, as in HSE06. The band gap in HSE06 is 2.09 eV, and without phonons nothing is absorbed between the two.", "The transition across r²SCAN+rVV10's least direct gap, at a point near k = (0.5, 0.4, 0.5), is forbidden or nearly so: its Kane energy 2|p|²/m is under 0.01 eV. The first transition at that point whose mean Kane energy is 1 eV or more lies 2.47 eV higher.", "Some polarisation reaches 1 per μm at 2.74 eV, and at 2.86 eV all of them do, a spread of 0.12 eV. By axis, it is first reached at 2.86 eV along a, 2.80 eV along b and 2.74 eV along c.", "Up to 10 eV, the mean ε₂, smoothed by 0.1 eV, has peaks of 10 at 3.5 eV, 3.6 at 4.7 eV and 5.5 at 5.3 eV.", "The mean index rises by 0.2105 from 656 to 486 nm, for an Abbe number of 7.4, which doesn't count, since the crystal absorbs at or near those wavelengths.", "Sunlight (AM1.5G) offers 12.7 mA/cm² above the band gap of 2.09 eV, of which a film 500 nm thick on a mirror, with no reflection at its front, absorbs 3.4 by direct transitions. With only the radiative loss of a perfect absorber with that gap, a film's efficiency would be 5.5%. With so indirect a gap a real film also absorbs with a phonon's help, as silicon does, and could be far more efficient."]}, "run_times": {"this_property": ["HSE06 single point with band energies (5 atoms, 135 k-points, bands at 9 k-points): 46 s on 16 vCPUs (Intel Xeon).", "r²SCAN+rVV10 single point with independent-particle optics, 2 runs (5 atoms, 135 k-points): 47 s (1 k-point for the optics, 16 empty bands) and 2.0 min (32 empty bands, k·p interpolation between the k-points) on 4 vCPUs (Intel Xeon).", "Together these used 23 vCPU-minutes."]}}